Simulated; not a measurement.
{"material": "amorphous Zn₇₄Al₁₈Sn₈ oxide", "nominal_atomic_percent": {"Al": 8.29, "O": 53.92, "Sn": 3.69, "Zn": 34.1}, "how_its_cells_were_made": "The learned potential PET-MAD-S 1.6 cooled 6 melts of about 100 atoms (starting temperature 3000 to 3500 K) at 65 to 200 K/ps, with its pressure corrected to DFT's, to 45% of their starting temperature, and then to 300 K in a few ps. VASP, in r²SCAN+rVV10 without spin, then relaxed each glass's atoms and volume at 0 K. Springs kept the hot anions from pairing. So fast a quench leaves more disorder than a real glass has, and the composition may really crystallise or unmix.", "cell": "Number 2 of 6. One cell's values scatter about the glass's.", "atoms_in_the_cell": {"Al": 8, "O": 54, "Sn": 4, "Zn": 34}, "structure": {"method": "A learned potential's quench, last relaxed in r²SCAN+rVV10 by our DFT code.", "cubic_cell_side_angstrom": 10.742, "positions_angstrom": {"Al": [[6.97, 0.4, 5.22], [7.58, 4.05, 9.75], [9.61, 0.25, 1.25], [5.36, 9.83, 9.19], [4.55, 7.56, 7.02], [8.9, 5.8, 5.56], [0.3, 0.9, 9.63], [2.95, 4.76, 6.77]], "O": [[9.32, 4.25, 9.88], [1.96, 5.52, 5.5], [0.62, 10.69, 5.27], [4.32, 10.15, 10.57], [8.69, 7.62, 9.25], [1.3, 10.25, 9.37], [1.95, 4.63, 8.43], [4.01, 2.59, 9.11], [9.49, 0.5, 8.9], [0.65, 8.25, 6.94], [1.0, 2.53, 3.86], [9.97, 0.06, 2.93], [9.84, 2.63, 5.84], [6.65, 3.74, 0.49], [6.54, 6.9, 0.52], [2.15, 3.13, 6.31], [6.57, 5.31, 9.04], [5.97, 3.67, 3.53], [5.24, 0.2, 7.9], [2.36, 0.12, 2.4], [5.91, 6.87, 6.14], [2.65, 0.42, 6.94], [0.63, 8.17, 4.07], [7.28, 1.03, 3.61], [8.9, 7.46, 6.22], [7.78, 6.3, 4.0], [3.5, 8.46, 5.91], [10.11, 5.14, 6.95], [0.98, 2.39, 9.05], [3.68, 6.21, 7.62], [0.89, 4.36, 0.59], [7.43, 8.97, 2.06], [6.97, 10.07, 9.89], [8.45, 10.11, 5.36], [9.73, 6.54, 1.5], [5.46, 1.28, 1.57], [8.09, 1.11, 0.9], [4.67, 4.32, 6.04], [4.93, 6.69, 3.48], [10.11, 5.28, 4.33], [7.37, 2.69, 8.61], [7.48, 4.71, 6.02], [4.66, 9.29, 2.52], [0.71, 7.01, 9.46], [0.07, 1.38, 0.61], [8.83, 3.43, 2.28], [5.9, 9.69, 5.3], [3.61, 5.42, 10.55], [9.75, 9.44, 0.43], [5.31, 8.23, 8.46], [1.78, 8.1, 1.18], [4.04, 1.14, 4.69], [6.55, 1.83, 6.16], [2.93, 2.45, 0.88]], "Sn": [[7.03, 2.5, 2.15], [0.55, 4.02, 5.27], [2.48, 3.78, 10.24], [6.05, 5.45, 4.53]], "Zn": [[10.73, 3.99, 8.38], [7.26, 8.34, 5.81], [1.43, 9.86, 7.45], [10.11, 1.28, 4.51], [10.06, 3.25, 0.81], [4.2, 1.35, 10.73], [5.43, 5.29, 0.2], [5.96, 5.09, 7.31], [7.83, 1.14, 9.66], [0.51, 7.35, 2.38], [10.14, 7.02, 7.89], [8.9, 9.48, 9.29], [8.14, 2.93, 6.59], [8.46, 7.83, 0.78], [2.53, 6.43, 9.2], [8.29, 9.93, 3.4], [10.54, 5.81, 10.64], [2.11, 1.34, 5.2], [0.76, 8.73, 10.43], [1.59, 1.92, 2.11], [5.88, 7.7, 2.12], [4.51, 8.47, 4.25], [8.92, 5.28, 2.76], [6.41, 10.34, 1.09], [10.16, 9.03, 5.58], [5.59, 2.05, 8.0], [1.11, 9.95, 3.49], [1.73, 7.4, 5.53], [3.16, 9.36, 1.21], [6.8, 7.24, 9.31], [5.09, 2.68, 4.99], [4.3, 10.5, 6.25], [2.54, 2.0, 7.92], [4.26, 0.49, 2.91]]}}, "density": {"method": "The volume that VASP's r²SCAN+rVV10 gave after the learned potential's quench.", "known_error": "It was 4% from the measured density (root mean square) in 45 oxide glasses and dense films.", "g_per_cm3": 5.06}, "thermal_conductivity": {"method": "Calculated by the harmonic theory of Allen and Feldman, in r²SCAN+rVV10 without spin, by our plane-wave PAW DFT code. That relaxed the cell's atoms again at its volume, to 0.003 eV/Å, and found its force constants by perturbation theory, at 500 eV and Γ. They were interpolated to 4×4×4 wavevectors, with the long-ranged forces of the Born charges. A mode's diffusivity sums its couplings to the others by the heat flux, and we gave that sum's delta function a Gaussian's standard deviation of 1 meV, which is four spacings of the lower half of the modes. The modes have Bose–Einstein statistics, and the structure is frozen at every temperature. Anharmonicity, the long free paths of sound waves, any electrons' heat and a film's interfaces are left out.", "known_error": "It usually reads low, and it failed its check on films. For about 55 bulk oxide glasses at room temperature, it gave a median 0.8 of the measured value, and 0.65 to 1.1 for eight in ten. About a quarter of those were measured as diffusivities, which we multiplied by our own heat capacities. For 19 oxide and nitride films the median was 0.8 too, but that range was 0.5 to 1.6, and it predicted the changes between one laboratory's films no better than assuming none. In–Zn and In–Ga–Zn oxides read 0.45 to 0.75, and no oxide of Hf or Zr could be checked. Other temperatures are nearly unchecked, and the cold values can be much lower still, as Si₃N₄'s was at 100 K.", "at_300_k_w_per_m_k": 0.704, "along_x_y_and_z_at_300_k_w_per_m_k": [0.72, 0.73, 0.662], "by_temperature_w_per_m_k": {"100 K": 0.404, "150 K": 0.523, "200 K": 0.606, "250 K": 0.664, "300 K": 0.704, "400 K": 0.753, "500 K": 0.78, "600 K": 0.796}}, "dielectric_response": {"method": "Perturbation theory in r²SCAN+rVV10 by our DFT code, on a shifted 2×2×2 mesh, with the ions' part from the harmonic modes at Γ. One soft mode can dominate that part in a cell.", "known_error": "These weren't themselves checked against measurements. In 356 oxide cells both constants were a median 2% above those of a method in VASP, whose static constant erred by about 25% against measured oxides. That one was 1.6 to 1.8 times too high for five of nine films with much La or Zr, and only 0.4 to 0.6 of the four highest measured constants, those of Nb₂O₅, SrTa₂O₆, LaLuO₃ and a bismuth borate.", "electronic_dielectric_constant": 3.75, "static_dielectric_constant": 10.7, "mean_born_charges_e": {"Al": 2.65, "O": -1.98, "Sn": 3.89, "Zn": 2.06}}, "notes_on_the_results": {"remarks": ["2 of the 6 melts showed Bragg peaks at first, and ended amorphous only when cooled again, faster."]}, "run_times": ["r²SCAN+rVV10 relaxation, perturbation theory with a field and Allen–Feldman sums in our DFT code (100 atoms): 523 s on 16 vCPUs (AMD EPYC)."]}